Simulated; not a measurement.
{"formula": "AlF3", "space_group": "R-3c", "property": "point defect", "of": {"defect": "F vacancy"}, "method": {"name": "HSE06 supercell at one k-point, with the atoms relaxed from where r²SCAN left them after a search in PBEsol, and corrected for its size, with r²SCAN's changes of energy in a larger supercell of 152 atoms", "program": "VASP 6.6.1, with our DFT code for the band gap and the permittivities, and pydefect 0.10.1 for the correction", "known_error": "Seven anion vacancies' levels were 0.5 eV from measured ones on average; those tests had no larger supercell and no relaxation in the hybrid."}, "notes": ["Charges from +1 to −1 were calculated, in a supercell of 64 atoms whose images lie 9.8 Å apart. There, at one mean-value k-point, away from Γ, VASP relaxed seven defect structures with PBEsol, and then, with r²SCAN, the best at each charge that the defect held. A relaxation stops, often at its first step in the second functional, once it is predicted to gain under 4 meV more in the first or 8 meV in the second, and that gain is counted. One that runs out of steps may have up to 50 meV left. The size correction (after Kumagai and Oba) uses a static permittivity of 4.7 to 4.9 by axis.", "The remaining notes are on the crystal's structure and ground state.", "The gap of a halide in r²SCAN is typically 25 to 35% too narrow, by our tests."], "caution": "Some of these results are doubtful; see the notes after them.", "values": {"host_band_gap_eV": 10.52, "stable_charges": [1, 0, -1], "transition_levels": [{"charges": "+1/0", "above_valence_band_eV": 7.46, "below_conduction_band_eV": 3.06}, {"charges": "0/-1", "above_valence_band_eV": 7.84, "below_conduction_band_eV": 2.68}], "capture_of_a_carrier": {"charge_before": 0, "captures": "hole", "zero_phonon_line_eV": 7.46, "relaxation_energy_eV": 2.84, "mean_phonon_energy_meV": 61, "huang_rhys_factor": 46.4, "classical_barrier_to_nonradiative_capture_eV": 1.88, "emission_peak_if_radiative_eV": 4.62, "emission_width_at_300_K_eV": 1.08}}, "structure": {"cell": {"a": 4.884, "c": 12.482}, "sites": [["Al", "6b", 0, 0, 0], ["F", "18e", 0.4136, 0, 0.25]], "relaxed_in": "r²SCAN", "starting_structure": "a measured one from the Crystallography Open Database"}, "ground_state": {"method": "r²SCAN", "program": "our DFT code", "energy_above_hull_meV_per_atom": 0, "magnetic_order": "none"}, "notes_on_the_results": {"notes": ["VASP then relaxed the perfect cell and three of the defect's structures in HSE06, on the same lattice. The perfect cell's atoms moved by up to 0.01 Å, which gained 0.01 eV, and the defect's structures were given the same moves beforehand. The valence-band top is the perfect cell's highest level, moved by r²SCAN's step from its k-point to the true top. The gap of 10.52 eV is HSE06's by our DFT code on r²SCAN's structure, plus the 0.01 eV by which relaxing widened it at the cell's k-point.", "With r²SCAN, VASP also relaxed the states that are stable or nearly so in a larger supercell, of 152 atoms whose images lie 12.5 Å apart, and corrected them likewise. That changed their energies by −0.10 eV at +1, −0.02 eV at 0 and 0.00 eV at −1. HSE06 wasn't run in that cell, and its energies at those charges are given the same changes.", "As the Fermi level rises through the gap, the defect's charge goes from +1 to 0, then −1. (+1/0) lies 7.46 eV above the valence-band top and 3.06 eV below the conduction-band bottom. (0/−1) lies 7.84 eV above the valence-band top and 2.68 eV below the conduction-band bottom.", "Counting from the valence-band top, the study from r²SCAN's energies, in HSE06's gap of 10.51 eV on r²SCAN's structure, has (+1/0) at 7.35 eV; (0/−1) at 8.01 eV.", "At a charge of +1, its 2 nearest Al (at first 1.80 Å away) move about 0.25 Å outwards. At a charge of 0, with one unpaired electron and 55% of the atoms' spin on two Al, its 2 nearest Al (at first 1.80 Å away) move about 0.05 Å inwards. At a charge of −1, its 2 nearest Al (at first 1.80 Å away) move about 0.4 Å inwards.", "The defect's own relaxation in HSE06 gained 0.01 eV at +1, 0.00 eV at 0 and 0.01 eV at −1.", "At a charge of 0 the defect can capture a hole from the valence-band top, which frees 7.46 eV. The atoms then move, by 3.6 amu^½ Å in mass-weighted distance, and give 2.84 eV to phonons, so the emission peaks at 4.62 eV. Of that relaxation, 0.74 eV is the correction for the cell's size, mostly for the ions' polarisation beyond it. The motion and its forces are only those within the cell. By the forces that set off that motion, the phonons' mean energy is 61 meV, and so the Huang–Rhys factor is 46. That makes the band 0.98 eV wide at half its height in the cold, and 1.08 eV at 300 K. The two states' parabolas cross 1.9 eV up, which is the classical barrier to capture without light. Any error in HSE06's gap passes into these energies. Stiff modes rule the phonons' mean energy, so the Huang–Rhys factor is a lower bound. In our one test, HSE06 put the emission of C in GaN 0.6 eV too low.", "HSE06 often makes so wide a gap too narrow, by a few tenths of an eV or, in the widest, by over 2 eV, so levels may lie further from one edge or both than is given, and one just inside the true gap may be missed."]}, "run_times": {"this_property": ["Our DFT code, r²SCAN single point (8 atoms, 5×5×5 k-mesh): 4 s on 4 vCPUs (AMD EPYC).", "Our DFT code, HSE06 single point with band energies (8 atoms, 4×4×4 k-mesh, bands at 1 k-point): 8 s on 16 vCPUs (AMD EPYC).", "Our DFT code, r²SCAN single point with band energies (8 atoms, 6×6×6 k-mesh, bands at 4 k-points): 4 s on 4 vCPUs (AMD EPYC).", "Our DFT code, r²SCAN DFPT Γ-point phonons, permittivity and Born charges with their ground state (8 atoms, 5×5×5 k-mesh, 5×5×5 k-mesh for the density and further k-points of its own for the field's response): 8 s on 16 vCPUs (AMD EPYC).", "pydefect, finite-size charge corrections, 12 runs: 2 to 3 s each on 4 vCPUs, summing to 26 s.", "Its runs, timed or not, include those on the perfect crystal, and the semilocal search for the defect's structures."]}}